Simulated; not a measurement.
{"formula": "Cu5Ag4", "space_group": "I4/mmm", "property": "orbital make-up of the electronic states", "method": {"name": "r²SCAN, with Löwdin's projections of the states", "program": "our DFT code", "known_error": "In our tests on 61 crystals, our DFT code and VASP agreed within 0.05 eV on a centre and 1 point on a share nine times in ten, but another choice of orbitals often changes a share by 10 to 60% of itself, and typically moves a centre by 0.1 eV, or by 0.3 for an early metal's d and 0.7 for a metal's p."}, "notes": ["Our DFT code projects the states on free atoms' orbitals, made orthogonal by Löwdin's method, and our own script averages over energy, so counts and shares are approximate.", "A shell's centre is the mean energy of the middle 80% of its filled states, over all its element's atoms, and its marks are the means around their 10% and 90% points. Its count includes its share of the bonds, so a formally empty shell has one too.", "Energies are from the Fermi level, and states are counted down to −12 eV. A shell may have gaps between its marks, so its centre is a mean and needn't be a level. Weight in a distant band can pull a mark far out, and the centre too.", "Densities of states are of both spins, and are converged to about 5%, except beside narrow peaks and in dips. Those at the Fermi level are averaged over about 0.1 eV, so beside a steep edge they take in its tail."], "caution": "Some of these results are doubtful; see the notes after them.", "structure": {"cell": {"a": 2.882, "c": 30.465}, "sites": [["Cu", "2a", 0, 0, 0], ["Cu", "4e", 0, 0, 0.0906], ["Cu", "4e", 0, 0, 0.4546], ["Ag", "4e", 0, 0, 0.2161], ["Ag", "4e", 0, 0, 0.3519]], "relaxed_in": "r²SCAN", "starting_structure": "a calculated one from the Open Quantum Materials Database"}, "values": {"filled_shells": {"Cu 3d": {"electrons_per_atom": 9.8, "centre_eV": -2.91, "lower_mark_eV": -4.5, "upper_mark_eV": -1.8}, "Ag 4d": {"electrons_per_atom": 9.9, "centre_eV": -4.86, "lower_mark_eV": -6.2, "upper_mark_eV": -3.4}}, "states_at_the_fermi_level_per_eV_per_atom": 0.29, "mean_states_per_eV_per_atom_in_ranges_from_the_fermi_level": {"−1.5 to 0 eV": 0.29, "−0.3 to 0 eV": 0.28, "0 to 0.3 eV": 0.3, "0 to 1.5 eV": 0.26}, "shares_at_the_fermi_level_percent": {"Cu 3d": 18, "Ag 4d": 6, "the rest": 75}, "states_at_the_fermi_level_per_eV_per_atom_of_its_element": {"Cu 3d": 0.095, "Ag 4d": 0.042}}, "ground_state": {"method": "r²SCAN", "program": "our DFT code", "energy_above_hull_meV_per_atom": 47, "magnetic_order": "none"}, "notes_on_the_results": {"notes": ["Within 1.5 eV of the Fermi level the density of states, per eV and atom and averaged over about 0.1 eV, is highest (0.52) at the lower end of that range. Within 1.5 eV of the Fermi level it is lowest (0.24) at the upper end of that range.", "The rest of the states lies in shells that aren't named, such as most elements' outer s, or in no orbital, as between the atoms. At the Fermi level it is so large that the named shells are a poor description. Most metals' empty p shells aren't projected on, so their neighbours' counts and shares take in part of that weight.", "The remaining notes are on the crystal's structure and ground state.", "The crystal's relaxation began in space group Immm with 9 atoms in the primitive cell, and ended within 0.03 Å of the higher symmetry of space group I4/mmm."]}, "run_times": {"this_property": ["Our DFT code, r²SCAN single point with density of states (9 atoms, 12×12×12 k-mesh, 23×23×23 k-mesh for the density of states): 2.0 min on 16 vCPUs (Intel Xeon)."]}}